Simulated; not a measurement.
{"formula": "C16H18Cu4I4N6", "space_group": "P-1", "property": "refractive index and optical absorption", "method": {"name": "r²SCAN+rVV10 by independent particles, moved to HSE06's gap, without excitons, local fields, phonons or spin–orbit coupling", "program": "dft", "known_error": "In our tests on 54 crystals with direct gaps over 1.2 eV, it missed the refractive index measured below the gap by 3% on average, while Abbe numbers were about a quarter too high, and absorption near the edge was often only half the measured."}, "notes": ["Local fields would lower the index and the absorption most for light polarised perpendicular to its chains. If p, d or f levels of I form a band edge, spin–orbit coupling mixes them, which can brighten a weak or forbidden transition, though not one that parity forbids.", "The onsets share the error of HSE06's gap. In our tests on 80 compounds of Cu or Ag, HSE06 missed the measured gap by 0.35 eV on average, and was usually too narrow.", "Coordinates of k are in the reciprocal axes of the conventional cell.", "The remaining notes are on the crystal's structure and ground state.", "r²SCAN binds monovalent Cu in halides too weakly against divalent Cu and the metal, by 0.3 to 0.5 eV for each Cu atom in our tests against measurement. So it makes the real CuCl, CuBr and CuI unstable, and halides with less Cu too stable.", "r²SCAN+rVV10 puts Cu's and Ag's filled d levels too high, so such a compound's gap is typically 0.6 to 1.1 eV too narrow, and can close."], "caution": "Some of these results are doubtful; see the notes after them.", "structure": {"cell": {"a": 7.651, "b": 7.549, "c": 11.117, "alpha": 104.32, "beta": 104.78, "gamma": 96.83}, "sites": [["Cu", "2i", 0.0096, 0.4228, 0.0908], ["Cu", "2i", 0.1345, 0.7925, 0.209], ["C", "2i", 0.1565, 0.1192, 0.4471], ["C", "2i", 0.1765, 0.2811, 0.5537], ["C", "2i", 0.2189, 0.7431, 0.7435], ["C", "2i", 0.2787, 0.8704, 0.6678], ["C", "2i", 0.2931, 0.8353, 0.8856], ["C", "2i", 0.4353, 0.9891, 0.1473], ["C", "2i", 0.464, 0.9605, 0.9334], ["C", "2i", 0.4877, 0.9317, 0.7088], ["N", "2i", 0.1405, 0.9913, 0.36], ["N", "2i", 0.2017, 0.7955, 0.9649], ["N", "2i", 0.2742, 0.8722, 0.0969], ["H", "2i", 0.0693, 0.7004, 0.7168], ["H", "2i", 0.1644, 0.4011, 0.5157], ["H", "2i", 0.0717, 0.2619, 0.6027], ["H", "2i", 0.2158, 0.9933, 0.6853], ["H", "2i", 0.2305, 0.7985, 0.5638], ["H", "2i", 0.275, 0.6153, 0.7239], ["H", "2i", 0.3133, 0.3078, 0.6236], ["H", "2i", 0.4488, 0.1882, 0.3216], ["H", "2i", 0.4715, 0.9655, 0.338], ["I", "2i", 0.2128, 0.3296, 0.9268], ["I", "2i", 0.2804, 0.5415, 0.3122]], "relaxed_in": "r²SCAN+rVV10", "starting_structure": "a measured one from the Crystallography Open Database"}, "values": {"refractive_index_at_long_wavelengths": 2.04, "electronic_permittivity": 4.16, "refractive_index_at_589_nm": 2.14, "refractive_index_at_589_nm_by_polarisation": {"at 39° from b": 1.84, "at 31° from c": 2.04, "at 41° from a": 2.49}, "birefringence_at_long_wavelengths": 0.297, "birefringence_at_589_nm": 0.652, "abbe_number": null, "onset_of_direct_absorption_at_1_per_μm_eV": 1.88, "onset_above_band_gap_eV": 0.03, "onset_of_direct_absorption_at_10_per_μm_eV": 2.47, "direct_absorption_at_589_nm_per_μm": 0.82, "efficiency_of_an_ideal_solar_cell_0.5_μm_thick_by_direct_absorption_percent": 22.9}, "ground_state": {"method": "r²SCAN+rVV10", "program": "dft", "energy_above_hull_meV_per_atom": 229, "magnetic_order": "none"}, "notes_on_the_results": {"notes": ["Every transition is moved up by 0.88 eV, which makes the least direct gap 1.88 eV, as in HSE06. The band gap in HSE06 is 1.85 eV, and without phonons nothing is absorbed between the two.", "The transition across r²SCAN+rVV10's least direct gap, at the zone-boundary point k = (0.5, 0, 0), is weak: its Kane energy 2|p|²/m is 0.09 eV, as a mean over polarisations. No transition at that point up to 3.0 eV higher has a mean Kane energy of 1 eV.", "The polarisations' onsets lie close together: their spread, from where one reaches 1 per μm to where all do, is 0.05 eV.", "Up to 9 eV, the mean ε₂, smoothed by 0.1 eV, has peaks of 1.0 at 2.0 eV, 3.3 at 2.7 eV, 3.3 at 5.2 eV and 3.9 at 7.7 eV.", "Light of 589 nm lies above the direct gap, so the index there is the real part of a complex one, which we haven't tested and which can change fast with the wavelength. The mean index doesn't rise from 656 nm to 486, where it is 2.47 and 2.35, so it has no Abbe number.", "Sunlight (AM1.5G) offers 18.3 mA/cm² above the band gap of 1.85 eV, of which a film 500 nm thick on a mirror, with no reflection at its front, absorbs 16.1. With only the radiative loss of a perfect absorber with that gap, a film's efficiency would be 22.9%.", "Spin–orbit coupling, which is left out, narrows the least direct gap by 0.10 eV, and may move the onsets by as much."]}, "run_times": {"this_property": ["HSE06 single point with band energies (48 atoms, 24 k-points, bands at 5 k-points): 50 s on 32 vCPUs (AMD EPYC).", "r²SCAN+rVV10 single point with independent-particle optics (48 atoms, 36 k-points, 18-point k-mesh for the optics, 260 bands, k·p interpolation between the k-points): 60 s on 16 vCPUs (AMD EPYC).", "r²SCAN+rVV10 single point with independent-particle optics (48 atoms, 36 k-points, 1 k-point for the optics, 60 empty bands): 49 s on 16 vCPUs (AMD EPYC).", "Together these used 56 vCPU-minutes."]}}